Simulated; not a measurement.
{"formula": "NiIrB", "space_group": "Fdd2", "property": "electric field gradients and quadrupole couplings", "method": {"name": "r²SCAN", "program": "our DFT code", "known_error": "These runs use our DFT code's usual PAW data, as the ground state did."}, "notes": ["The gradients are for atoms at rest. Vzz is the tensor's principal value of largest size. A coupling is the size of eQVzz/h, for the isotope's tabulated quadrupole moment Q (Stone, IAEA, INDC(NDS)-0833, 2021).", "Spin–orbit coupling is left out, which can move the gradients at and beside Ir. In our tests it moved some heavy elements' by next to nothing, and Bi's in Bi₂Se₃ by over half.", "The gradients are those of the magnetic state, whose order, uneven filling of the orbitals or slight distortion can give a site a gradient or an asymmetry that the structure's symmetry forbids. Where it makes a site's atoms differ, the largest is given. An NQR line leaves out the hyperfine field of that order, which would split it."], "caution": "Some of these results are doubtful; see the notes after them.", "values": {"sites": {"Ni": {"Vzz_1e21_V_per_m2": -2.25, "asymmetry": 0.65, "isotope": "61Ni", "quadrupole_coupling_size_MHz": 8.82, "highest_NQR_line_MHz": 4.71}, "Ir": {"Vzz_1e21_V_per_m2": -21.9, "asymmetry": 0.56, "Vzz_axis": "at 61° to its shortest bond (to B)", "isotope": "191Ir", "quadrupole_coupling_size_MHz": 431, "highest_NQR_line_MHz": 227}, "B": {"Vzz_1e21_V_per_m2": -0.89, "asymmetry": 0.68, "isotope": "11B", "quadrupole_coupling_size_MHz": 0.872, "highest_NQR_line_MHz": 0.468}}}, "structure": {"cell": {"a": 8.402, "b": 9.746, "c": 6.524}, "sites": [["Ni", "16b", 0.0746, 0.1143, 0], ["Ir", "16b", 0.0272, 0.1356, 0.4266], ["B", "16b", 0.0483, 0.2217, 0.7108]], "relaxed_in": "r²SCAN", "starting_structure": "a calculated one, made by putting other elements into a structure from the Materials Project or the Crystallography Open Database and relaxing it with the learned potential PET-OMat"}, "ground_state": {"method": "r²SCAN", "program": "our DFT code", "energy_above_hull_meV_per_atom": 24, "magnetic_order": "ferromagnetic", "kind_of_order_is_decided_in_this_method": false}, "notes_on_the_results": {"notes": ["By Löwdin's projections in our DFT code, Ir's d orbitals hold 7.85 electrons, and dxy + dx²−y² − (dxz + dyz)/2 − dz² is +0.09, with z along the axis of Vzz. These counts move charge from anions to cations, so they compare only between sites with like neighbours, and to about 0.03 electron. A positive imbalance makes Vzz more positive, but uneven p orbitals, which aren't counted, often outweigh it.", "The gradient at Ir is less sure than the known error says.", "The gradient at Ni is less sure than the known error says. In our repeats of gradients over 0.3 × 10²¹ V/m² that passed our other checks, our DFT code's and VASP's sizes differed by over a quarter at 17 of 48 sites of Ni, against 4% of the sites of most other elements.", "At Ni and B, a coarser mesh of k-points may change the gradient by up to a quarter, or by 0.04 × 10²¹ V/m² where it is small.", "The remaining notes are on the crystal's structure and ground state.", "The magnetic order is undecided, since the lowest states are too close to rank with confidence. DFT often gives a metal weak moments that the real one lacks, so this one's may not be real."]}, "run_times": {"this_property": ["Our DFT code, r²SCAN single point with electric field gradients (12 atoms, 1,536 k-points, spin-polarised): 98 s on 16 vCPUs (Intel Xeon).", "Our DFT code, r²SCAN single point with electric field gradients on a coarser k-mesh as a check (12 atoms, 720 k-points, spin-polarised): 4.0 min on 4 vCPUs (Intel Xeon).", "Our DFT code, r²SCAN single point (12 atoms, 720 k-points, spin-polarised): 72 s on 16 vCPUs (AMD EPYC).", "Together these used 61 vCPU-minutes."]}}